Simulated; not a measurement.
{"formula": "Sc3CBi", "space_group": "Pm-3m", "property": "relaxed structure and formation energy", "method": {"name": "r²SCAN", "program": "dft", "known_error": "On compounds other than oxides and halides in our tests, it missed measured formation enthalpies by 0.06 eV per atom and volumes by 1.6% on average. Its competing phases and elements may have used any of our builds. Put on one zero, their energies agreed within 0.13 meV per atom in nine of ten, but about one magnetic run in fifty ended in another state."}, "notes": ["A learned potential took the relaxation's first steps, and DFT finished it. No distortion of lower symmetry was looked for, except any that an order of spins or orbitals brings, so the crystal may be unstable against one.", "The values with spin–orbit coupling rest on a further run, with no atom moved. All the others leave it out. In our tests on four compounds of Pb, formation energies lay 0.12 eV per atom below measured enthalpies on average without the coupling, and 0.03 below with it.", "The hull is built from a list of measured and predicted phases of these elements, in the same method. Most of those were relaxed by a learned potential and then loosely by DFT, which in a few left the potential's cell as it was.", "In our tests the cohesive energies of 22 transition metals missed by 0.4 eV per atom on average, and a compound carries its elements' errors in proportion.", "Without spin–orbit coupling, which lowers free atoms of Tl, Pb, Bi and Po, the cohesive energy is too high.", "The states at the Fermi level are averaged over about 0.1 eV.", "The formation energy is relative to hcp Sc (ferromagnetic in r²SCAN, unlike the real metal; the moments lower that metal by about 40 meV per Sc atom), graphite and rhombohedral Bi.", "Our list of phases has no other structure of this formula, so none was compared."], "structure": {"cell": {"a": 4.56}, "sites": [["Sc", "3c", 0, 0.5, 0.5], ["C", "1b", 0.5, 0.5, 0.5], ["Bi", "1a", 0, 0, 0]], "relaxed_in": "r²SCAN", "before_relaxation": {"source": "a calculated one, made by putting other elements into a structure from the Materials Project or the Crystallography Open Database and relaxing it with the learned potential PET-OMat", "space_group": "Pm-3m", "cell": {"a": 4.575}, "sites": [["Sc", "3c", 0, 0.5, 0.5], ["C", "1b", 0.5, 0.5, 0.5], ["Bi", "1a", 0, 0, 0]]}}, "values": {"formation_energy_eV_per_atom": -0.765, "energy_above_hull_meV_per_atom": 0, "cohesive_energy_eV_per_atom": 5.16, "band_gap_eV": 0.0, "states_at_fermi_level_per_eV_per_atom": 0.63, "unenhanced_sommerfeld_coefficient_mJ_per_K2_per_mol_of_atoms": 1.49, "density_g_per_cm3": 6.23, "volume_Å3_per_atom": 18.97, "magnetic_order": "none", "formation_energy_with_spin_orbit_eV_per_atom": -0.743, "band_gap_with_spin_orbit_eV": 0.0, "states_at_fermi_level_with_spin_orbit_per_eV_per_atom": 0.63, "dimensions_of_bonding": 3, "is_polar": false, "nearest_neighbours_Å": {"Sc–C": 2.28, "Sc–Bi": 3.22}, "neighbours": {"Sc": "2 C at 2.28 Å (180° apart), 8 Sc at 3.22 Å and 4 Bi at 3.22 Å", "C": "6 Sc at 2.28 Å [CSc₆ octahedron]", "Bi": "12 Sc at 3.22 Å [cuboctahedron]"}, "lowest_mixture_of_other_formulas": [{"formula": "Sc10C3Bi4", "space_group": "I4/mmm", "share_of_atoms": 0.85, "formation_energy_eV_per_atom": -0.791, "structure_is_from": "Alexandria"}, {"formula": "Sc2C", "space_group": "R-3m", "share_of_atoms": 0.15, "formation_energy_eV_per_atom": -0.579, "structure_is_by_analogy": true}], "energy_above_that_mixture_meV_per_atom": -6}, "notes_on_the_results": {"notes": ["The relaxed crystal is itself among the listed phases, one from OQMD.", "No lower state came from starting with parallel or opposed spins."]}, "run_times": {"relaxation_and_ground_state": ["The learned potential PET-MAD, first guess at the structure, which DFT may not use (5 atoms): 19 s on 4 vCPUs (AMD EPYC).", "r²SCAN single point, 11 runs: from 4 s (5 atoms, 500 k-points, spin-polarised, light settings) to 24 s (10 atoms, 216 k-points, spin-polarised, light settings) on 4 vCPUs, summing to 1.8 min.", "r²SCAN relaxation (5 atoms, 500 k-points, 4 steps): 4 s on 4 vCPUs (Intel Xeon 6975P-C).", "r²SCAN single point with band energies (5 atoms, 500 k-points, bands at 91 k-points): 5 s on 4 vCPUs (AMD EPYC 9R45).", "r²SCAN single point with density of states (5 atoms, 256 k-points, 2,048-point k-mesh for the density of states): 13 s on 4 vCPUs (AMD EPYC 7R43).", "r²SCAN+SOC single point with density of states (5 atoms, 256 k-points, 2,048-point k-mesh for the density of states): 17 s on 4 vCPUs (Intel Xeon).", "Together these used 11 vCPU-minutes."]}}